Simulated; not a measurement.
{"material": "amorphous Zr₆₆Si₁₅Al₁₀Ti₉ oxide", "nominal_atomic_percent": {"Al": 3.39, "O": 66.1, "Si": 5.08, "Ti": 3.05, "Zr": 22.37}, "how_its_cells_were_made": "The learned potential PET-MAD-S 1.6 cooled 6 melts of about 101 atoms (starting temperature 3300 to 4100 K) at 73 to 90 K/ps, with its pressure corrected to DFT's, to 45% of their starting temperature, and then to 300 K in a few ps. VASP, in r²SCAN+rVV10 without spin, then relaxed each glass's atoms and volume at 0 K. Springs kept the hot anions from pairing. So fast a quench leaves more disorder than a real glass has, and the composition may really crystallise or unmix.", "cell": "Number 4 of 6. One cell's values scatter about the glass's.", "atoms_in_the_cell": {"Al": 4, "O": 66, "Si": 5, "Ti": 3, "Zr": 22}, "structure": {"method": "A learned potential's quench, last relaxed in r²SCAN+rVV10 by our DFT code.", "cubic_cell_side_angstrom": 10.879, "positions_angstrom": {"Al": [[0.59, 0.34, 10.25], [5.57, 7.59, 6.13], [0.12, 9.48, 7.59], [9.48, 2.59, 4.15]], "O": [[3.85, 7.36, 6.29], [6.73, 0.73, 3.9], [4.79, 0.67, 2.17], [6.66, 7.2, 7.52], [1.78, 0.26, 0.81], [10.76, 7.53, 3.87], [9.44, 5.85, 8.73], [0.1, 9.61, 2.66], [0.59, 5.45, 10.38], [7.86, 3.14, 3.49], [9.87, 8.23, 8.15], [7.09, 9.12, 0.35], [3.48, 10.59, 8.77], [10.43, 6.0, 6.08], [8.12, 9.52, 3.02], [3.27, 10.41, 5.0], [0.7, 0.28, 4.47], [9.1, 5.4, 0.99], [6.12, 2.47, 7.28], [5.05, 4.57, 10.57], [7.81, 6.96, 2.87], [0.05, 2.66, 5.37], [4.14, 7.28, 9.06], [2.87, 8.24, 2.53], [0.8, 8.83, 6.1], [10.12, 0.77, 9.07], [7.53, 0.75, 1.44], [4.53, 1.76, 4.73], [7.37, 3.04, 10.75], [3.83, 2.31, 8.13], [9.92, 10.55, 6.61], [1.7, 7.95, 0.07], [9.32, 0.82, 3.58], [7.23, 6.42, 10.44], [1.76, 7.57, 8.37], [0.15, 3.26, 7.91], [6.93, 4.46, 8.63], [4.31, 9.04, 0.41], [9.67, 5.03, 3.79], [1.7, 0.94, 7.09], [2.0, 4.95, 7.96], [8.59, 2.3, 5.84], [6.83, 0.74, 9.74], [4.58, 5.1, 7.55], [6.34, 6.71, 4.8], [1.73, 3.36, 0.67], [0.89, 5.95, 2.16], [4.58, 6.48, 1.44], [1.79, 1.63, 9.59], [4.26, 3.54, 1.99], [5.79, 4.02, 4.81], [7.99, 5.03, 6.11], [6.35, 4.69, 2.23], [8.63, 8.19, 5.4], [2.67, 3.24, 5.79], [2.24, 1.66, 2.98], [5.98, 9.15, 5.32], [5.42, 8.8, 2.75], [10.17, 0.58, 0.65], [10.03, 7.95, 0.46], [8.59, 2.61, 8.38], [4.61, 1.56, 10.68], [1.37, 5.32, 4.61], [10.55, 2.74, 2.66], [10.07, 3.25, 10.56], [0.93, 9.76, 9.21]], "Si": [[5.01, 4.88, 1.31], [10.81, 6.03, 4.44], [7.96, 0.25, 2.94], [2.75, 1.1, 8.34], [4.29, 8.07, 1.8]], "Ti": [[3.13, 6.5, 7.66], [7.27, 8.27, 4.15], [7.69, 3.41, 7.0]], "Zr": [[2.89, 8.87, 9.66], [4.91, 10.47, 4.06], [5.82, 2.56, 9.43], [0.97, 7.92, 1.99], [8.77, 6.82, 7.06], [0.98, 4.26, 6.27], [8.15, 7.57, 0.97], [7.52, 5.16, 3.93], [10.08, 1.59, 7.13], [5.85, 10.68, 0.48], [5.82, 2.63, 3.3], [0.1, 7.27, 9.65], [10.83, 4.4, 1.53], [8.73, 1.46, 10.42], [4.56, 3.42, 6.32], [2.31, 1.27, 5.03], [8.54, 4.62, 10.12], [0.42, 0.73, 2.44], [10.47, 9.44, 4.77], [1.16, 3.77, 9.55], [5.8, 6.06, 9.08], [3.07, 1.89, 1.14]]}}, "density": {"method": "The volume that VASP's r²SCAN+rVV10 gave after the learned potential's quench.", "known_error": "It was 4% from the measured density (root mean square) in 45 oxide glasses and dense films.", "g_per_cm3": 4.46}, "thermal_conductivity": {"method": "Calculated by the harmonic theory of Allen and Feldman, in r²SCAN+rVV10 without spin, by our plane-wave PAW DFT code. That relaxed the cell's atoms again at its volume, to 0.003 eV/Å, and found its force constants by perturbation theory, at 500 eV and Γ. They were interpolated to 4×4×4 wavevectors, with the long-ranged forces of the Born charges. A mode's diffusivity sums its couplings to the others by the heat flux, and we gave that sum's delta function a Gaussian's standard deviation of 1.2 meV, which is four spacings of the lower half of the modes. The modes have Bose–Einstein statistics, and the structure is frozen at every temperature. Anharmonicity, the long free paths of sound waves, any electrons' heat and a film's interfaces are left out.", "known_error": "It usually reads low, and it failed its check on films. For about 55 bulk oxide glasses at room temperature, it gave a median 0.8 of the measured value, and 0.65 to 1.1 for eight in ten. About a quarter of those were measured as diffusivities, which we multiplied by our own heat capacities. For 19 oxide and nitride films the median was 0.8 too, but that range was 0.5 to 1.6, and it predicted the changes between one laboratory's films no better than assuming none. In–Zn and In–Ga–Zn oxides read 0.45 to 0.75, and no oxide of Hf or Zr could be checked. Other temperatures are nearly unchecked, and the cold values can be much lower still, as Si₃N₄'s was at 100 K.", "at_300_k_w_per_m_k": 0.892, "along_x_y_and_z_at_300_k_w_per_m_k": [0.881, 0.908, 0.889], "by_temperature_w_per_m_k": {"100 K": 0.427, "150 K": 0.603, "200 K": 0.732, "250 K": 0.825, "300 K": 0.892, "400 K": 0.978, "500 K": 1.03, "600 K": 1.06}}, "dielectric_response": {"method": "Perturbation theory in r²SCAN+rVV10 by our DFT code, on a shifted 2×2×2 mesh, with the ions' part from the harmonic modes at Γ. One soft mode can dominate that part in a cell.", "known_error": "These weren't themselves checked against measurements. In 356 oxide cells both constants were a median 2% above those of a method in VASP, whose static constant erred by about 25% against measured oxides. That one was 1.6 to 1.8 times too high for five of nine films with much La or Zr, and only 0.4 to 0.6 of the four highest measured constants, those of Nb₂O₅, SrTa₂O₆, LaLuO₃ and a bismuth borate.", "electronic_dielectric_constant": 3.97, "static_dielectric_constant": 15.9, "mean_born_charges_e": {"Al": 3.1, "O": -2.33, "Si": 3.59, "Ti": 4.48, "Zr": 5.01}}, "run_times": ["r²SCAN+rVV10 relaxation, perturbation theory with a field and Allen–Feldman sums in our DFT code (100 atoms): 552 s on 16 vCPUs (AMD EPYC)."]}